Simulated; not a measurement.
{"formula": "Sr2MgZn4Si3", "space_group": "P-4m2", "property": "plasma frequency and Fermi velocity", "method": {"name": "r²SCAN", "program": "The DFT code and BoltzTraP2 26.3.1", "known_error": "In our tests on 28 metals, its plasma frequencies missed the measured ones by 13% in the median and were mostly too high, most of all in the magnets Fe and FeSn, at 1.7 and 2.6 times the measured."}, "notes": ["BoltzTraP2 interpolated the bands from 693 irreducible k-points. The sums over the Fermi surface are at 300 K, without spin–orbit coupling. The plasma frequency is Drude's, unscreened. All electrons are taken to have one mean free path λ, which isn't calculated. Correlations that make electrons heavier are left out."], "structure": {"cell": {"a": 4.254, "c": 10.903}, "sites": [["Sr", "2g", 0, 0.5, 0.2638], ["Mg", "1a", 0, 0, 0], ["Zn", "1c", 0.5, 0.5, 0.5], ["Zn", "1d", 0, 0, 0.5], ["Zn", "2g", 0, 0.5, 0.8563], ["Si", "1b", 0.5, 0.5, 0], ["Si", "2g", 0, 0.5, 0.6298]], "relaxed_in": "r²SCAN", "starting_structure": "a calculated one from the Alexandria database"}, "values": {"plasma_frequency_eV": 3.66, "rms_fermi_velocity_1e5_m_per_s": 6.63, "resistivity_times_mean_free_path_1e-16_ohm_m2": 26.5, "lowest_plasma_frequency_eV": 1.41, "highest_plasma_frequency_eV": 4.37, "resistivity_times_mean_free_path_along_best_axis_1e-16_ohm_m2": 18.9, "resistivity_times_mean_free_path_along_worst_axis_1e-16_ohm_m2": 136}, "ground_state": {"method": "r²SCAN", "program": "dft", "energy_above_hull_meV_per_atom": 44, "magnetic_order": "none"}, "notes_on_the_results": {"notes": ["The plasma frequency is 4.37 eV in the ab plane and 1.41 along c, with a root mean square of 3.66. On their own k-mesh, these sums have 0.23 states per eV and atom at the Fermi level.", "The resistivity times λ is 18.9 × 10⁻¹⁶ Ω m² in the ab plane and 136 along c, with a harmonic mean of 26.5."]}, "run_times": {"this_property": ["r²SCAN single point with band energies (10 atoms, 256 k-points, bands at 50 k-points): 21 s on 4 vCPUs (AMD EPYC).", "r²SCAN single point with band energies, 6 runs (10 atoms, 256 k-points): from 11 s (bands at 112 k-points) to 20 s (bands at 693 k-points) on 16 vCPUs (AMD EPYC), summing to 93 s.", "BoltzTraP2, band interpolation and Boltzmann transport, 4 runs (10 atoms, 4 bands): from 4 s (50 irreducible k-points) to 7 s (693 irreducible k-points) on 4 vCPUs (AMD EPYC), summing to 21 s.", "Together these used 28 vCPU-minutes."]}}